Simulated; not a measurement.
{"material": "amorphous Ho₂O₃ on 4H-SiC", "family": "amorphous insulators on GaN and silicon carbide", "design": {"channel": "4H-SiC", "host": "Ho", "guest": null, "share": 0.5, "nitrogen": 0}, "what": "one periodic stack of amorphous Ho₂O₃ and 4H-SiC(0001), with two interfaces", "formula": "Ho36C120H24O66Si120", "method": "Quenched from the melt with the learned potential PET-MAD, and partly relaxed in r²SCAN (our DFT code) with the channel's inner planes held. The barriers use this stack's line-up, HSE06 edges for the channel, and dielectric-dependent PBE0 edges for the vibrating glass. The channel is two mirrored halves, whose backs are capped with hydrogen and face each other across a gap.", "check_against_measurements": {"summary": "Barriers for holes were compared with 18 photoemission values from three groups, mostly of simple oxides on GaN. A change of insulator within one group's values was 0.63 eV off, against 1.03 eV for predicting no change, but among the metal oxides alone it was hardly better than predicting no change. Barriers for electrons failed the same check (1.6 eV off, no better than no change), and oxynitrides, the interface's own dipole and the other properties are unchecked.", "properties": {"barrier for holes": {"bar": "missed, with an error in a change of 0.63 eV, where 0.5 was allowed and predicting no change gives 1.03", "least_change_taken_as_resolved": "0.65 eV"}}, "failed": {"barrier for electrons": "an error in a change of 1.63 eV, against a bar of 0.50 and 1.60 for predicting no change"}}, "known_limit": "Against 12 measured cases on GaN and SiC, ten of this method's conduction edges were within about 0.8 eV, as often high as low. MgO's was about 3 eV too low, and that of an oxide of Al and Ti 1.5 eV too high. So a change in the barrier for electrons between insulators was no better than predicting none. Where our DFT code holds a lanthanide's 4f shell in the core, it uses pslibrary's PAW files with an added f projector. That projector was set by agreement with VASP, so a repeat in VASP isn't wholly independent.", "caveats": ["The learned potential treated Ho as Y. DFT has Ho with its 4f shell in the core, so the edges leave out any 4f levels.", "By our own rule, a cell is partly crystallised if its cations' strongest Bragg peak is over half a perfect crystal's. Glassy ones have 0.15 to 0.4 of it, and some lie between.", "The hybrid's gaps of these glasses can miss those of real films by about 2 eV either way. Silica's is 9.9 eV against a measured 8.9 (Afanas'ev and Stesmans, 2000), and MgO's barriers on GaN are 2.3 eV for holes and 0.1 for electrons, against a measured 1.2 and 2.8 (Supardan and colleagues, 2019)."], "caution": "Some of these results are doubtful; see the notes after them.", "quench_ps": 13.8, "partly_crystallised": false, "strongest_bragg_peak_of_the_cations": 0.458, "barriers_ev": {"electrons": -0.498, "holes": 2.605}, "r2scan_gap_at_one_k_point_ev": 1.823, "largest_force_left_ev_angstrom": 0.106, "structure_from_learned_potential": {"lattice_angstrom": [[9.228, 5.328, 0.0], [-9.228, 5.328, 0.0], [0.0, 0.0, 45.412]], "sites_fractional": [["Si", 0.0033, 0.5044, 0.6026], ["Si", 0.1731, 0.8384, 0.6017], ["Si", 0.0018, 0.9995, 0.6039], ["Si", 0.1693, 0.3367, 0.6041], ["Si", 0.3399, 0.6741, 0.6046], ["Si", 0.3355, 0.1717, 0.6049], ["Si", 0.5028, 0.5043, 0.605], ["Si", 0.6734, 0.8416, 0.6051], ["Si", 0.5088, 0.009, 0.6041], ["Si", 0.6682, 0.3381, 0.6039], ["Si", 0.8361, 0.6655, 0.6046], ["Si", 0.8405, 0.178, 0.6027], ["C", 0.1723, 0.6703, 0.5895], ["C", 0.34, 0.0074, 0.5899], ["C", 0.1679, 0.1686, 0.5905], ["C", 0.3367, 0.5047, 0.5909], ["C", 0.5056, 0.8391, 0.5905], ["C", 0.5011, 0.3377, 0.5903], ["C", 0.6704, 0.6714, 0.5914], ["C", 0.8378, 0.0056, 0.5903], ["C", 0.6712, 0.1735, 0.5894], ["C", 0.8354, 0.5019, 0.5893], ["C", 0.0015, 0.8336, 0.5897], ["C", 0.007, 0.3402, 0.5889], ["Si", 0.1678, 0.6669, 0.548], ["Si", 0.3349, 0.0019, 0.5483], ["Si", 0.1668, 0.1669, 0.5485], ["Si", 0.3339, 0.5008, 0.5486], ["Si", 0.5009, 0.8342, 0.5485], ["Si", 0.4999, 0.334, 0.5485], ["Si", 0.6672, 0.6674, 0.5489], ["Si", 0.8338, 0.0006, 0.5484], ["Si", 0.6671, 0.1678, 0.5481], ["Si", 0.8334, 0.5002, 0.548], ["Si", 0.9997, 0.8331, 0.5481], ["Si", 0.0013, 0.3344, 0.5478], ["C", 0.1667, 0.5, 0.5343], ["C", 0.3333, 0.8333, 0.5343], ["C", 0.1667, 1.0, 0.5343], ["C", 0.3333, 0.3333, 0.5343], ["C", 0.5, 0.6667, 0.5343], ["C", 0.5, 0.1667, 0.5343], ["C", 0.6667, 0.5, 0.5343], ["C", 0.8333, 0.8333, 0.5343], ["C", 0.6667, 1.0, 0.5343], ["C", 0.8333, 0.3333, 0.5343], ["C", 0.0, 0.6667, 0.5343], ["C", 0.0, 0.1667, 0.5343], ["Si", 0.1667, 0.5, 0.4926], ["Si", 0.3333, 0.8333, 0.4926], ["Si", 0.1667, 1.0, 0.4926], ["Si", 0.3333, 0.3333, 0.4926], ["Si", 0.5, 0.6667, 0.4926], ["Si", 0.5, 0.1667, 0.4926], ["Si", 0.6667, 0.5, 0.4926], ["Si", 0.8333, 0.8333, 0.4926], ["Si", 0.6667, 1.0, 0.4926], ["Si", 0.8333, 0.3333, 0.4926], ["Si", 0.0, 0.6667, 0.4926], ["Si", 0.0, 0.1667, 0.4926], ["C", 0.1667, 0.6667, 0.4787], ["C", 0.3333, 0.0, 0.4787], ["C", 0.1667, 0.1667, 0.4787], ["C", 0.3333, 0.5, 0.4787], ["C", 0.5, 0.8333, 0.4787], ["C", 0.5, 0.3333, 0.4787], ["C", 0.6667, 0.6667, 0.4787], ["C", 0.8333, 0.0, 0.4787], ["C", 0.6667, 0.1667, 0.4787], ["C", 0.8333, 0.5, 0.4787], ["C", 0.0, 0.8333, 0.4787], ["C", 0.0, 0.3333, 0.4787], ["Si", 0.1667, 0.6667, 0.4371], ["Si", 0.3333, 0.0, 0.4371], ["Si", 0.1667, 0.1667, 0.4371], ["Si", 0.3333, 0.5, 0.4371], ["Si", 0.5, 0.8333, 0.4371], ["Si", 0.5, 0.3333, 0.4371], ["Si", 0.6667, 0.6667, 0.4371], ["Si", 0.8333, 0.0, 0.4371], ["Si", 0.6667, 0.1667, 0.4371], ["Si", 0.8333, 0.5, 0.4371], ["Si", 0.0, 0.8333, 0.4371], ["Si", 0.0, 0.3333, 0.4371], ["C", 1.0, 0.5, 0.4234], ["C", 0.1667, 0.8333, 0.4234], ["C", 0.0, 0.0, 0.4234], ["C", 0.1667, 0.3333, 0.4234], ["C", 0.3333, 0.6667, 0.4234], ["C", 0.3333, 0.1667, 0.4234], ["C", 0.5, 0.5, 0.4234], ["C", 0.6667, 0.8333, 0.4234], ["C", 0.5, 1.0, 0.4234], ["C", 0.6667, 0.3333, 0.4234], ["C", 0.8333, 0.6667, 0.4234], ["C", 0.8333, 0.1667, 0.4234], ["Si", 1.0, 0.5, 0.3817], ["Si", 0.1667, 0.8333, 0.3817], ["Si", 0.0, 0.0, 0.3817], ["Si", 0.1667, 0.3333, 0.3817], ["Si", 0.3333, 0.6667, 0.3817], ["Si", 0.3333, 0.1667, 0.3817], ["Si", 0.5, 0.5, 0.3817], ["Si", 0.6667, 0.8333, 0.3817], ["Si", 0.5, 1.0, 0.3817], ["Si", 0.6667, 0.3333, 0.3817], ["Si", 0.8333, 0.6667, 0.3817], ["Si", 0.8333, 0.1667, 0.3817], ["C", 0.1667, 0.6667, 0.3678], ["C", 0.3333, 0.0, 0.3678], ["C", 0.1667, 0.1667, 0.3678], ["C", 0.3333, 0.5, 0.3678], ["C", 0.5, 0.8333, 0.3678], ["C", 0.5, 0.3333, 0.3678], ["C", 0.6667, 0.6667, 0.3678], ["C", 0.8333, 0.0, 0.3678], ["C", 0.6667, 0.1667, 0.3678], ["C", 0.8333, 0.5, 0.3678], ["C", 0.0, 0.8333, 0.3678], ["C", 0.0, 0.3333, 0.3678], ["H", 0.1667, 0.6667, 0.3442], ["H", 0.3333, 0.0, 0.3442], ["H", 0.1667, 0.1667, 0.3442], ["H", 0.3333, 0.5, 0.3442], ["H", 0.5, 0.8333, 0.3442], ["H", 0.5, 0.3333, 0.3442], ["H", 0.6667, 0.6667, 0.3442], ["H", 0.8333, 0.0, 0.3442], ["H", 0.6667, 0.1667, 0.3442], ["H", 0.8333, 0.5, 0.3442], ["H", 0.0, 0.8333, 0.3442], ["H", 0.0, 0.3333, 0.3442], ["Si", 0.9994, 0.5035, 0.9988], ["Si", 0.1661, 0.8372, 0.9987], ["Si", 0.9982, 0.9996, 0.9979], ["Si", 0.1669, 0.3345, 0.9979], ["Si", 0.3337, 0.6676, 0.0012], ["Si", 0.3372, 0.1672, 0.9998], ["Si", 0.5029, 0.4964, 0.0013], ["Si", 0.661, 0.832, 0.0016], ["Si", 0.4978, 0.9961, 0.0008], ["Si", 0.6637, 0.3252, 0.0008], ["Si", 0.8316, 0.6672, 0.9992], ["Si", 0.8374, 0.1711, 0.9983], ["C", 0.1658, 0.669, 0.0133], ["C", 0.3328, 1.0, 0.014], ["C", 0.1661, 0.1668, 0.012], ["C", 0.3336, 0.4983, 0.0131], ["C", 0.4972, 0.8318, 0.0155], ["C", 0.5008, 0.3308, 0.015], ["C", 0.6667, 0.6667, 0.0143], ["C", 0.8336, 0.0014, 0.0126], ["C", 0.6681, 0.1624, 0.014], ["C", 0.8308, 0.4992, 0.013], ["C", 0.9983, 0.8341, 0.0127], ["C", 0.0026, 0.3367, 0.0127], ["Si", 0.1663, 0.6673, 0.0551], ["Si", 0.333, 0.9999, 0.0553], ["Si", 0.1662, 0.1666, 0.0546], ["Si", 0.3328, 0.4992, 0.0552], ["Si", 0.4994, 0.8332, 0.0562], ["Si", 0.5001, 0.3326, 0.0559], ["Si", 0.667, 0.6666, 0.0557], ["Si", 0.8339, 0.0008, 0.0548], ["Si", 0.6672, 0.1658, 0.0554], ["Si", 0.833, 0.5001, 0.055], ["Si", 0.9997, 0.8337, 0.0548], ["Si", 0.0006, 0.3339, 0.0548], ["C", 0.1667, 0.5, 0.0692], ["C", 0.3333, 0.8333, 0.0692], ["C", 0.1667, 1.0, 0.0692], ["C", 0.3333, 0.3333, 0.0692], ["C", 0.5, 0.6667, 0.0692], ["C", 0.5, 0.1667, 0.0692], ["C", 0.6667, 0.5, 0.0692], ["C", 0.8333, 0.8333, 0.0692], ["C", 0.6667, 1.0, 0.0692], ["C", 0.8333, 0.3333, 0.0692], ["C", 0.0, 0.6667, 0.0692], ["C", 0.0, 0.1667, 0.0692], ["Si", 0.1667, 0.5, 0.1109], ["Si", 0.3333, 0.8333, 0.1109], ["Si", 0.1667, 1.0, 0.1109], ["Si", 0.3333, 0.3333, 0.1109], ["Si", 0.5, 0.6667, 0.1109], ["Si", 0.5, 0.1667, 0.1109], ["Si", 0.6667, 0.5, 0.1109], ["Si", 0.8333, 0.8333, 0.1109], ["Si", 0.6667, 1.0, 0.1109], ["Si", 0.8333, 0.3333, 0.1109], ["Si", 0.0, 0.6667, 0.1109], ["Si", 0.0, 0.1667, 0.1109], ["C", 0.1667, 0.6667, 0.1248], ["C", 0.3333, 0.0, 0.1248], ["C", 0.1667, 0.1667, 0.1248], ["C", 0.3333, 0.5, 0.1248], ["C", 0.5, 0.8333, 0.1248], ["C", 0.5, 0.3333, 0.1248], ["C", 0.6667, 0.6667, 0.1248], ["C", 0.8333, 0.0, 0.1248], ["C", 0.6667, 0.1667, 0.1248], ["C", 0.8333, 0.5, 0.1248], ["C", 0.0, 0.8333, 0.1248], ["C", 0.0, 0.3333, 0.1248], ["Si", 0.1667, 0.6667, 0.1663], ["Si", 0.3333, 0.0, 0.1663], ["Si", 0.1667, 0.1667, 0.1663], ["Si", 0.3333, 0.5, 0.1663], ["Si", 0.5, 0.8333, 0.1663], ["Si", 0.5, 0.3333, 0.1663], ["Si", 0.6667, 0.6667, 0.1663], ["Si", 0.8333, 0.0, 0.1663], ["Si", 0.6667, 0.1667, 0.1663], ["Si", 0.8333, 0.5, 0.1663], ["Si", 0.0, 0.8333, 0.1663], ["Si", 0.0, 0.3333, 0.1663], ["C", 1.0, 0.5, 0.1801], ["C", 0.1667, 0.8333, 0.1801], ["C", 0.0, 0.0, 0.1801], ["C", 0.1667, 0.3333, 0.1801], ["C", 0.3333, 0.6667, 0.1801], ["C", 0.3333, 0.1667, 0.1801], ["C", 0.5, 0.5, 0.1801], ["C", 0.6667, 0.8333, 0.1801], ["C", 0.5, 1.0, 0.1801], ["C", 0.6667, 0.3333, 0.1801], ["C", 0.8333, 0.6667, 0.1801], ["C", 0.8333, 0.1667, 0.1801], ["Si", 1.0, 0.5, 0.2218], ["Si", 0.1667, 0.8333, 0.2218], ["Si", 0.0, 0.0, 0.2218], ["Si", 0.1667, 0.3333, 0.2218], ["Si", 0.3333, 0.6667, 0.2218], ["Si", 0.3333, 0.1667, 0.2218], ["Si", 0.5, 0.5, 0.2218], ["Si", 0.6667, 0.8333, 0.2218], ["Si", 0.5, 1.0, 0.2218], ["Si", 0.6667, 0.3333, 0.2218], ["Si", 0.8333, 0.6667, 0.2218], ["Si", 0.8333, 0.1667, 0.2218], ["C", 0.1667, 0.6667, 0.2357], ["C", 0.3333, 0.0, 0.2357], ["C", 0.1667, 0.1667, 0.2357], ["C", 0.3333, 0.5, 0.2357], ["C", 0.5, 0.8333, 0.2357], ["C", 0.5, 0.3333, 0.2357], ["C", 0.6667, 0.6667, 0.2357], ["C", 0.8333, 0.0, 0.2357], ["C", 0.6667, 0.1667, 0.2357], ["C", 0.8333, 0.5, 0.2357], ["C", 0.0, 0.8333, 0.2357], ["C", 0.0, 0.3333, 0.2357], ["H", 0.1667, 0.6667, 0.2592], ["H", 0.3333, 0.0, 0.2592], ["H", 0.1667, 0.1667, 0.2592], ["H", 0.3333, 0.5, 0.2592], ["H", 0.5, 0.8333, 0.2592], ["H", 0.5, 0.3333, 0.2592], ["H", 0.6667, 0.6667, 0.2592], ["H", 0.8333, 0.0, 0.2592], ["H", 0.6667, 0.1667, 0.2592], ["H", 0.8333, 0.5, 0.2592], ["H", 0.0, 0.8333, 0.2592], ["H", 0.0, 0.3333, 0.2592], ["O", 0.2552, 0.8331, 0.8546], ["Ho", 0.3919, 0.4769, 0.7363], ["Ho", 0.3079, 0.8163, 0.9351], ["O", 0.2125, 0.595, 0.9105], ["Ho", 0.5289, 0.6789, 0.6734], ["Ho", 0.4203, 0.0677, 0.8657], ["O", 0.9937, 0.9976, 0.9607], ["Ho", 0.9027, 0.5929, 0.8026], ["O", 0.1682, 0.8485, 0.9628], ["O", 0.9729, 0.4078, 0.7046], ["O", 0.6679, 0.1165, 0.852], ["Ho", 0.1357, 0.1586, 0.6712], ["O", 0.7623, 0.9929, 0.9088], ["O", 0.5984, 0.6042, 0.9117], ["O", 0.6443, 0.8268, 0.966], ["O", 0.0019, 0.9857, 0.6402], ["O", 0.9372, 0.6002, 0.8549], ["O", 0.7682, 0.9579, 0.8114], ["O", 0.4156, 0.0796, 0.8159], ["O", 0.6632, 0.3465, 0.6398], ["Ho", 0.7798, 0.3549, 0.8614], ["O", 0.346, 0.1712, 0.964], ["O", 0.0686, 0.0734, 0.7541], ["Ho", 0.5984, 0.727, 0.7988], ["O", 0.1575, 0.6987, 0.6878], ["O", 0.9028, 0.6643, 0.7036], ["O", 0.3472, 0.6808, 0.6415], ["Ho", 0.195, 0.135, 0.9328], ["O", 0.6074, 0.7172, 0.8486], ["Ho", 0.0031, 0.3854, 0.9284], ["O", 0.17, 0.4429, 0.7509], ["O", 0.3396, 0.6706, 0.9651], ["Ho", 0.2834, 0.8528, 0.802], ["O", 0.281, 0.3399, 0.9039], ["O", 0.8211, 0.6686, 0.9625], ["O", 0.0024, 0.505, 0.6386], ["O", 0.7267, 0.3535, 0.8076], ["O", 0.5894, 0.5427, 0.7048], ["Ho", 0.7348, 0.9481, 0.8611], ["Ho", 0.0885, 0.611, 0.7315], ["Ho", 0.7349, 0.0501, 0.6702], ["O", 0.2779, 0.4776, 0.8487], ["O", 0.5227, 0.0165, 0.6401], ["Ho", 0.6561, 0.1126, 0.9325], ["O", 0.466, 0.257, 0.7579], ["O", 0.7052, 0.1214, 0.7504], ["O", 0.1713, 0.3395, 0.9604], ["O", 0.9593, 0.2276, 0.7901], ["O", 0.8491, 0.188, 0.962], ["O", 0.9938, 0.349, 0.874], ["Ho", 0.3465, 0.8934, 0.6713], ["O", 0.183, 0.8422, 0.6372], ["O", 0.3319, 0.1806, 0.6412], ["Ho", 0.3713, 0.5239, 0.9365], ["O", 0.4912, 0.9816, 0.9651], ["Ho", 0.1622, 0.5054, 0.6696], ["Ho", 0.4869, 0.5109, 0.8692], ["O", 0.2071, 0.2213, 0.8193], ["Ho", 0.9761, 0.223, 0.7395], ["Ho", 0.0174, 0.8131, 0.6683], ["O", 0.0683, 0.8552, 0.8108], ["Ho", 0.1867, 0.4196, 0.7994], ["Ho", 0.4959, 0.3384, 0.673], ["Ho", 0.7021, 0.117, 0.8019], ["Ho", 0.4571, 0.2948, 0.8064], ["O", 0.3387, 0.5774, 0.7007], ["Ho", 0.5144, 0.8894, 0.7427], ["O", 0.5103, 0.4863, 0.9654], ["O", 0.5022, 0.5075, 0.6416], ["Ho", 0.8384, 0.4656, 0.6727], ["O", 0.2079, 0.0464, 0.888], ["O", 0.1331, 0.6012, 0.8078], ["O", 0.5351, 0.3362, 0.8575], ["O", 0.8408, 0.6541, 0.6407], ["O", 0.9334, 0.1043, 0.6966], ["O", 0.9638, 0.0042, 0.8551], ["O", 0.3044, 0.2761, 0.7064], ["Ho", 0.9971, 0.029, 0.8011], ["O", 0.499, 0.8749, 0.7914], ["Ho", 0.2583, 0.0774, 0.7363], ["Ho", 0.6856, 0.3145, 0.7439], ["O", 0.9964, 0.5102, 0.9629], ["Ho", 0.1354, 0.2394, 0.8646], ["Ho", 0.6862, 0.475, 0.9371], ["Ho", 0.7683, 0.6781, 0.7374], ["O", 0.5851, 0.7291, 0.7471], ["O", 0.8502, 0.1983, 0.6379], ["O", 0.283, 0.8639, 0.7494], ["O", 0.2069, 0.993, 0.6916], ["O", 0.4618, 0.9884, 0.9058], ["O", 0.6798, 0.8537, 0.6418], ["Ho", 0.1576, 0.588, 0.8615], ["O", 0.6485, 0.2946, 0.6979], ["O", 0.7812, 0.6975, 0.7858], ["O", 0.4227, 0.4866, 0.7888], ["O", 0.1679, 0.3363, 0.6407], ["Ho", 0.7859, 0.8391, 0.9356], ["O", 0.5349, 0.8908, 0.6942], ["Ho", 0.0571, 0.8533, 0.858], ["O", 0.6523, 0.3036, 0.9652], ["O", 0.874, 0.534, 0.7549], ["O", 0.7715, 0.3468, 0.9106]]}, "structure_after_r2scan": {"lattice_angstrom": [[9.228, 5.328, 0.0], [-9.228, 5.328, 0.0], [0.0, 0.0, 45.412]], "sites_fractional": [["Si", 0.0005, 0.5009, 0.6025], ["Si", 0.1714, 0.8361, 0.6015], ["Si", 0.0002, 0.9967, 0.604], ["Si", 0.1669, 0.3338, 0.6042], ["Si", 0.3367, 0.6704, 0.6047], ["Si", 0.3336, 0.1689, 0.6048], ["Si", 0.5006, 0.5011, 0.6049], ["Si", 0.6706, 0.837, 0.605], ["Si", 0.5069, 0.0055, 0.6041], ["Si", 0.6659, 0.3351, 0.6036], ["Si", 0.8349, 0.663, 0.6047], ["Si", 0.8376, 0.1745, 0.6032], ["C", 0.1698, 0.6676, 0.5897], ["C", 0.3385, 0.0049, 0.59], ["C", 0.1661, 0.1664, 0.5907], ["C", 0.3346, 0.5018, 0.5911], ["C", 0.5032, 0.8355, 0.5907], ["C", 0.4993, 0.3351, 0.5903], ["C", 0.669, 0.6683, 0.5916], ["C", 0.8356, 0.0027, 0.5908], ["C", 0.6692, 0.1706, 0.5896], ["C", 0.8334, 0.4994, 0.5894], ["C", 0.0002, 0.8316, 0.5898], ["C", 0.0043, 0.3366, 0.5892], ["Si", 0.1675, 0.6664, 0.548], ["Si", 0.3348, 0.0016, 0.5483], ["Si", 0.1663, 0.1665, 0.5485], ["Si", 0.3334, 0.5003, 0.5487], ["Si", 0.5004, 0.8334, 0.5486], ["Si", 0.4995, 0.3335, 0.5485], ["Si", 0.667, 0.6668, 0.5489], ["Si", 0.8335, 0.0002, 0.5486], ["Si", 0.6668, 0.1674, 0.5481], ["Si", 0.833, 0.4997, 0.548], ["Si", 0.9993, 0.8326, 0.5482], ["Si", 0.0009, 0.3338, 0.5479], ["C", 0.1667, 0.5, 0.5343], ["C", 0.3333, 0.8333, 0.5343], ["C", 0.1667, 1.0, 0.5343], ["C", 0.3333, 0.3333, 0.5343], ["C", 0.5, 0.6667, 0.5343], ["C", 0.5, 0.1667, 0.5343], ["C", 0.6667, 0.5, 0.5343], ["C", 0.8333, 0.8333, 0.5343], ["C", 0.6667, 1.0, 0.5343], ["C", 0.8333, 0.3333, 0.5343], ["C", 0.0, 0.6667, 0.5343], ["C", 0.0, 0.1667, 0.5343], ["Si", 0.1667, 0.5, 0.4926], ["Si", 0.3333, 0.8333, 0.4926], ["Si", 0.1667, 1.0, 0.4926], ["Si", 0.3333, 0.3333, 0.4926], ["Si", 0.5, 0.6667, 0.4926], ["Si", 0.5, 0.1667, 0.4926], ["Si", 0.6667, 0.5, 0.4926], ["Si", 0.8333, 0.8333, 0.4926], ["Si", 0.6667, 1.0, 0.4926], ["Si", 0.8333, 0.3333, 0.4926], ["Si", 0.0, 0.6667, 0.4926], ["Si", 0.0, 0.1667, 0.4926], ["C", 0.1667, 0.6667, 0.4787], ["C", 0.3333, 0.0, 0.4787], ["C", 0.1667, 0.1667, 0.4787], ["C", 0.3333, 0.5, 0.4787], ["C", 0.5, 0.8333, 0.4787], ["C", 0.5, 0.3333, 0.4787], ["C", 0.6667, 0.6667, 0.4787], ["C", 0.8333, 0.0, 0.4787], ["C", 0.6667, 0.1667, 0.4787], ["C", 0.8333, 0.5, 0.4787], ["C", 0.0, 0.8333, 0.4787], ["C", 0.0, 0.3333, 0.4787], ["Si", 0.1667, 0.6667, 0.4371], ["Si", 0.3333, 0.0, 0.4371], ["Si", 0.1667, 0.1667, 0.4371], ["Si", 0.3333, 0.5, 0.4371], ["Si", 0.5, 0.8333, 0.4371], ["Si", 0.5, 0.3333, 0.4371], ["Si", 0.6667, 0.6667, 0.4371], ["Si", 0.8333, 0.0, 0.4371], ["Si", 0.6667, 0.1667, 0.4371], ["Si", 0.8333, 0.5, 0.4371], ["Si", 0.0, 0.8333, 0.4371], ["Si", 0.0, 0.3333, 0.4371], ["C", 1.0, 0.5, 0.4234], ["C", 0.1667, 0.8333, 0.4234], ["C", 0.0, 0.0, 0.4234], ["C", 0.1667, 0.3333, 0.4234], ["C", 0.3333, 0.6667, 0.4234], ["C", 0.3333, 0.1667, 0.4234], ["C", 0.5, 0.5, 0.4234], ["C", 0.6667, 0.8333, 0.4234], ["C", 0.5, 1.0, 0.4234], ["C", 0.6667, 0.3333, 0.4234], ["C", 0.8333, 0.6667, 0.4234], ["C", 0.8333, 0.1667, 0.4234], ["Si", 1.0, 0.5, 0.3817], ["Si", 0.1667, 0.8333, 0.3817], ["Si", 0.0, 0.0, 0.3817], ["Si", 0.1667, 0.3333, 0.3817], ["Si", 0.3333, 0.6667, 0.3817], ["Si", 0.3333, 0.1667, 0.3817], ["Si", 0.5, 0.5, 0.3817], ["Si", 0.6667, 0.8333, 0.3817], ["Si", 0.5, 1.0, 0.3817], ["Si", 0.6667, 0.3333, 0.3817], ["Si", 0.8333, 0.6667, 0.3817], ["Si", 0.8333, 0.1667, 0.3817], ["C", 0.1667, 0.6667, 0.3678], ["C", 0.3333, 0.0, 0.3678], ["C", 0.1667, 0.1667, 0.3678], ["C", 0.3333, 0.5, 0.3678], ["C", 0.5, 0.8333, 0.3678], ["C", 0.5, 0.3333, 0.3678], ["C", 0.6667, 0.6667, 0.3678], ["C", 0.8333, 0.0, 0.3678], ["C", 0.6667, 0.1667, 0.3678], ["C", 0.8333, 0.5, 0.3678], ["C", 0.0, 0.8333, 0.3678], ["C", 0.0, 0.3333, 0.3678], ["H", 0.1667, 0.6667, 0.3442], ["H", 0.3333, 0.0, 0.3442], ["H", 0.1667, 0.1667, 0.3442], ["H", 0.3333, 0.5, 0.3442], ["H", 0.5, 0.8333, 0.3442], ["H", 0.5, 0.3333, 0.3442], ["H", 0.6667, 0.6667, 0.3442], ["H", 0.8333, 0.0, 0.3442], ["H", 0.6667, 0.1667, 0.3442], ["H", 0.8333, 0.5, 0.3442], ["H", 0.0, 0.8333, 0.3442], ["H", 0.0, 0.3333, 0.3442], ["Si", 0.9979, 0.5024, 0.9986], ["Si", 0.1653, 0.8366, 0.998], ["Si", 0.9961, 0.9974, 0.9982], ["Si", 0.1634, 0.332, 0.9982], ["Si", 0.3335, 0.6652, 0.0004], ["Si", 0.3358, 0.1678, 0.9995], ["Si", 0.5007, 0.496, 0.0011], ["Si", 0.6613, 0.8331, 0.0012], ["Si", 0.4949, 0.9945, 0.0004], ["Si", 0.6614, 0.3235, 0.0009], ["Si", 0.8291, 0.6643, 0.9988], ["Si", 0.8347, 0.1691, 0.9985], ["C", 0.166, 0.6685, 0.0124], ["C", 0.3312, 0.9998, 0.0135], ["C", 0.1641, 0.1651, 0.0118], ["C", 0.3315, 0.4965, 0.0131], ["C", 0.4961, 0.8306, 0.0149], ["C", 0.4993, 0.3307, 0.0148], ["C", 0.6654, 0.6666, 0.0137], ["C", 0.833, 0.0009, 0.0128], ["C", 0.6654, 0.1605, 0.0138], ["C", 0.8296, 0.4978, 0.0128], ["C", 0.9969, 0.8317, 0.0122], ["C", 0.9999, 0.3353, 0.0127], ["Si", 0.1665, 0.6673, 0.0547], ["Si", 0.3328, 0.9998, 0.0551], ["Si", 0.1659, 0.1662, 0.0546], ["Si", 0.3325, 0.4989, 0.0552], ["Si", 0.4991, 0.8328, 0.0559], ["Si", 0.4997, 0.3325, 0.0558], ["Si", 0.6667, 0.6665, 0.0554], ["Si", 0.8336, 0.0006, 0.0549], ["Si", 0.6665, 0.1651, 0.0553], ["Si", 0.8326, 0.4998, 0.0549], ["Si", 0.9993, 0.8329, 0.0547], ["Si", 0.0001, 0.3337, 0.0548], ["C", 0.1667, 0.5, 0.0692], ["C", 0.3333, 0.8333, 0.0692], ["C", 0.1667, 1.0, 0.0692], ["C", 0.3333, 0.3333, 0.0692], ["C", 0.5, 0.6667, 0.0692], ["C", 0.5, 0.1667, 0.0692], ["C", 0.6667, 0.5, 0.0692], ["C", 0.8333, 0.8333, 0.0692], ["C", 0.6667, 1.0, 0.0692], ["C", 0.8333, 0.3333, 0.0692], ["C", 0.0, 0.6667, 0.0692], ["C", 0.0, 0.1667, 0.0692], ["Si", 0.1667, 0.5, 0.1109], ["Si", 0.3333, 0.8333, 0.1109], ["Si", 0.1667, 1.0, 0.1109], ["Si", 0.3333, 0.3333, 0.1109], ["Si", 0.5, 0.6667, 0.1109], ["Si", 0.5, 0.1667, 0.1109], ["Si", 0.6667, 0.5, 0.1109], ["Si", 0.8333, 0.8333, 0.1109], ["Si", 0.6667, 1.0, 0.1109], ["Si", 0.8333, 0.3333, 0.1109], ["Si", 0.0, 0.6667, 0.1109], ["Si", 0.0, 0.1667, 0.1109], ["C", 0.1667, 0.6667, 0.1248], ["C", 0.3333, 0.0, 0.1248], ["C", 0.1667, 0.1667, 0.1248], ["C", 0.3333, 0.5, 0.1248], ["C", 0.5, 0.8333, 0.1248], ["C", 0.5, 0.3333, 0.1248], ["C", 0.6667, 0.6667, 0.1248], ["C", 0.8333, 0.0, 0.1248], ["C", 0.6667, 0.1667, 0.1248], ["C", 0.8333, 0.5, 0.1248], ["C", 0.0, 0.8333, 0.1248], ["C", 0.0, 0.3333, 0.1248], ["Si", 0.1667, 0.6667, 0.1663], ["Si", 0.3333, 0.0, 0.1663], ["Si", 0.1667, 0.1667, 0.1663], ["Si", 0.3333, 0.5, 0.1663], ["Si", 0.5, 0.8333, 0.1663], ["Si", 0.5, 0.3333, 0.1663], ["Si", 0.6667, 0.6667, 0.1663], ["Si", 0.8333, 0.0, 0.1663], ["Si", 0.6667, 0.1667, 0.1663], ["Si", 0.8333, 0.5, 0.1663], ["Si", 0.0, 0.8333, 0.1663], ["Si", 0.0, 0.3333, 0.1663], ["C", 1.0, 0.5, 0.1801], ["C", 0.1667, 0.8333, 0.1801], ["C", 0.0, 0.0, 0.1801], ["C", 0.1667, 0.3333, 0.1801], ["C", 0.3333, 0.6667, 0.1801], ["C", 0.3333, 0.1667, 0.1801], ["C", 0.5, 0.5, 0.1801], ["C", 0.6667, 0.8333, 0.1801], ["C", 0.5, 1.0, 0.1801], ["C", 0.6667, 0.3333, 0.1801], ["C", 0.8333, 0.6667, 0.1801], ["C", 0.8333, 0.1667, 0.1801], ["Si", 1.0, 0.5, 0.2218], ["Si", 0.1667, 0.8333, 0.2218], ["Si", 0.0, 0.0, 0.2218], ["Si", 0.1667, 0.3333, 0.2218], ["Si", 0.3333, 0.6667, 0.2218], ["Si", 0.3333, 0.1667, 0.2218], ["Si", 0.5, 0.5, 0.2218], ["Si", 0.6667, 0.8333, 0.2218], ["Si", 0.5, 1.0, 0.2218], ["Si", 0.6667, 0.3333, 0.2218], ["Si", 0.8333, 0.6667, 0.2218], ["Si", 0.8333, 0.1667, 0.2218], ["C", 0.1667, 0.6667, 0.2357], ["C", 0.3333, 0.0, 0.2357], ["C", 0.1667, 0.1667, 0.2357], ["C", 0.3333, 0.5, 0.2357], ["C", 0.5, 0.8333, 0.2357], ["C", 0.5, 0.3333, 0.2357], ["C", 0.6667, 0.6667, 0.2357], ["C", 0.8333, 0.0, 0.2357], ["C", 0.6667, 0.1667, 0.2357], ["C", 0.8333, 0.5, 0.2357], ["C", 0.0, 0.8333, 0.2357], ["C", 0.0, 0.3333, 0.2357], ["H", 0.1667, 0.6667, 0.2592], ["H", 0.3333, 0.0, 0.2592], ["H", 0.1667, 0.1667, 0.2592], ["H", 0.3333, 0.5, 0.2592], ["H", 0.5, 0.8333, 0.2592], ["H", 0.5, 0.3333, 0.2592], ["H", 0.6667, 0.6667, 0.2592], ["H", 0.8333, 0.0, 0.2592], ["H", 0.6667, 0.1667, 0.2592], ["H", 0.8333, 0.5, 0.2592], ["H", 0.0, 0.8333, 0.2592], ["H", 0.0, 0.3333, 0.2592], ["O", 0.2419, 0.8092, 0.8534], ["Ho", 0.3797, 0.4622, 0.7358], ["Ho", 0.303, 0.8033, 0.9351], ["O", 0.201, 0.5773, 0.9101], ["Ho", 0.5168, 0.6689, 0.6729], ["Ho", 0.4032, 0.04, 0.8658], ["O", 0.9887, 0.991, 0.9607], ["Ho", 0.8877, 0.5673, 0.8024], ["O", 0.1693, 0.851, 0.9617], ["O", 0.9703, 0.4133, 0.7032], ["O", 0.6609, 0.0944, 0.8506], ["Ho", 0.1345, 0.1557, 0.6706], ["O", 0.7594, 0.9806, 0.9079], ["O", 0.5747, 0.5728, 0.9101], ["O", 0.6528, 0.8388, 0.9653], ["O", 0.001, 0.9823, 0.6405], ["O", 0.9238, 0.5752, 0.8546], ["O", 0.7571, 0.9314, 0.8116], ["O", 0.3948, 0.0556, 0.8162], ["O", 0.659, 0.343, 0.6397], ["Ho", 0.7673, 0.3295, 0.8624], ["O", 0.3443, 0.1756, 0.9635], ["O", 0.0611, 0.0538, 0.7555], ["Ho", 0.5848, 0.7042, 0.799], ["O", 0.148, 0.6951, 0.6858], ["O", 0.9059, 0.6696, 0.7057], ["O", 0.3415, 0.6747, 0.642], ["Ho", 0.1875, 0.1063, 0.9327], ["O", 0.5891, 0.6922, 0.8484], ["Ho", 0.9915, 0.3725, 0.9303], ["O", 0.1608, 0.3974, 0.7515], ["O", 0.3408, 0.6631, 0.9641], ["Ho", 0.2692, 0.8289, 0.802], ["O", 0.2601, 0.3076, 0.9039], ["O", 0.8143, 0.661, 0.9616], ["O", 0.9977, 0.4991, 0.6386], ["O", 0.7094, 0.3306, 0.8061], ["O", 0.5803, 0.5337, 0.7038], ["Ho", 0.7208, 0.9227, 0.861], ["Ho", 0.0669, 0.616, 0.7286], ["Ho", 0.7316, 0.0358, 0.6697], ["O", 0.261, 0.4527, 0.8495], ["O", 0.52, 0.0104, 0.6402], ["Ho", 0.6512, 0.0949, 0.9324], ["O", 0.4617, 0.2302, 0.7577], ["O", 0.6943, 0.096, 0.7503], ["O", 0.1625, 0.3353, 0.9608], ["O", 0.9433, 0.2011, 0.7911], ["O", 0.844, 0.1832, 0.962], ["O", 0.9797, 0.3307, 0.8735], ["Ho", 0.3441, 0.8872, 0.6705], ["O", 0.1816, 0.8413, 0.6371], ["O", 0.3286, 0.1771, 0.6413], ["Ho", 0.3553, 0.5018, 0.9358], ["O", 0.4838, 0.9763, 0.9644], ["Ho", 0.1534, 0.4988, 0.6698], ["Ho", 0.4704, 0.4834, 0.8683], ["O", 0.1848, 0.1989, 0.8209], ["Ho", 0.969, 0.1934, 0.7413], ["Ho", 0.0177, 0.8105, 0.6682], ["O", 0.0524, 0.8296, 0.8112], ["Ho", 0.1764, 0.3925, 0.7997], ["Ho", 0.492, 0.3321, 0.6725], ["Ho", 0.6936, 0.0907, 0.8015], ["Ho", 0.4624, 0.2755, 0.8061], ["O", 0.3296, 0.5699, 0.7015], ["Ho", 0.5001, 0.8679, 0.7427], ["O", 0.5067, 0.4864, 0.9651], ["O", 0.4978, 0.5019, 0.6417], ["Ho", 0.8326, 0.4607, 0.6714], ["O", 0.1978, 0.0061, 0.8895], ["O", 0.1213, 0.576, 0.808], ["O", 0.5244, 0.3128, 0.8566], ["O", 0.8417, 0.6509, 0.6411], ["O", 0.9314, 0.0942, 0.6964], ["O", 0.9511, 0.9787, 0.856], ["O", 0.3006, 0.2645, 0.7067], ["Ho", 0.9877, 0.0075, 0.8028], ["O", 0.4874, 0.8554, 0.7916], ["Ho", 0.2525, 0.0669, 0.736], ["Ho", 0.6791, 0.291, 0.7436], ["O", 0.995, 0.5088, 0.9626], ["Ho", 0.1138, 0.2216, 0.8653], ["Ho", 0.6739, 0.4644, 0.9374], ["Ho", 0.75, 0.6523, 0.738], ["O", 0.5715, 0.7102, 0.748], ["O", 0.8444, 0.1915, 0.6387], ["O", 0.2674, 0.8429, 0.7497], ["O", 0.209, 0.9874, 0.6915], ["O", 0.4601, 0.9659, 0.9046], ["O", 0.6742, 0.8444, 0.6421], ["Ho", 0.1438, 0.5647, 0.8614], ["O", 0.6454, 0.293, 0.6981], ["O", 0.7623, 0.6679, 0.7865], ["O", 0.4124, 0.4622, 0.7893], ["O", 0.1645, 0.3327, 0.6411], ["Ho", 0.7895, 0.8362, 0.9361], ["O", 0.5289, 0.8812, 0.6944], ["Ho", 0.0434, 0.8258, 0.8582], ["O", 0.6494, 0.3001, 0.9653], ["O", 0.8557, 0.5146, 0.7543], ["O", 0.7586, 0.3264, 0.9106]]}, "definitions": "The barrier for holes is the channel's valence edge less the insulator's, and that for electrons is the insulator's conduction edge less the channel's. By our own rule, the glass's valence edge passes over one filled level for every 20 anions, which in oxides usually puts it 0.2 to 0.7 eV under the highest, and with nitrogen can put it further. Its conduction edge passes over up to as many empty levels that are spread over fewer than ten atoms.", "notes_on_the_results": {"caveats": ["Half or more of this design's stacks partly crystallised, so its mean barriers aren't those of a wholly amorphous insulator."]}, "run_times": ["r²SCAN and HSE06 on the channel's crystal in our DFT code (8 atoms): 8 s on 16 vCPUs (Intel Xeon).", "melt, quench and vibrations of the glass with PET-MAD, 6 runs (95 atoms): 888 to 1,069 s each on 4 vCPUs (Intel Xeon).", "r²SCAN relaxation of the glass in our DFT code, 6 runs (95 atoms): 86 to 418 s each on 16 vCPUs (AMD EPYC).", "levels of the glass in our DFT code, once with HSE06 and twice with dielectric-dependent PBE0, 6 runs (95 atoms): 182 to 625 s each on 16 vCPUs (AMD EPYC, Intel Xeon).", "melt and quench of the insulator on the channel with PET-MAD, 10 runs (270 atoms): 905 to 1,355 s each on 16 vCPUs (AMD EPYC, Intel Xeon).", "r²SCAN relaxation of the stack in our DFT code, 10 runs (366 atoms): 257 to 642 s each on 16 vCPUs (AMD EPYC, Intel Xeon)."]}